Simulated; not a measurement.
{"title": "The residual resistivity of NiAl (CsCl type) with W on sites of Al, 11.8 for each 100 of all its sites, which is 24% of its Al sites", "composition, at.%": {"Ni": 50.0, "Al": 38.2, "W": 11.8}, "the perfect crystal": "NiAl (CsCl type), Pm-3m (221)", "series": ["The residual resistivity of NiAl (CsCl type) with W on sites of Al", "The residual resistivity of NiAl (CsCl type) with defects, about 12 for each 100 of all the crystal's sites", "The residual resistivity of aluminides with W on sites of Al, about 12 for each 100 of all the crystal's sites"], "method": "The Kubo–Greenwood formula, summed by our own script on the levels and velocities of plane-wave PAW DFT in VASP 6.6.1, in r²SCAN, PBEsol and LDA, all on structures that PBEsol relaxed at 400 eV on 2×2×2 k-points. Each method has one self-consistent run on each cell, on 8 other inequivalent k-points, at 400 eV, with a Gaussian smearing of 0.1 eV and the PBE PAW datasets Al, Ni and W. These cells have no spin, since PBEsol, begun with parallel moments, had kept none over 0.15 μB by the end of its relaxation, though its iterations can lose weak ones. A periodic cell conducts perfectly by itself, so each one's conductivity, as a mean over directions, was summed with an added scattering rate η of 0.1 to 0.5 eV (a Lorentzian's half width), and fitted to 1/(ρ + aη) + cη. The result is the cells' mean ρ, and the extrapolation is our own. The atoms are at rest, so it leaves out phonons, as well as grain boundaries, surfaces, spin–orbit coupling and localisation beyond the cell.", "structures found by": "Three supercells of different shapes each had 106 Ni and 106 Al sites. In each, 25 random Al atoms were replaced by W. Each cell was shaken and relaxed on the learned potential PET-MAD, and PBEsol then relaxed its atoms and its cell. The disorder is frozen in, and wasn't annealed. We didn't calculate whether the crystal would hold so much, or would hold it in this form, so a real film may instead have other defects, clusters or a second phase.", "our tests": "We compared about 680 of our results with about 3 defects for each 100 sites, in PBEsol, with the dilute limit by another method and program, which they needn't match exactly. In hosts with ample carriers, about 530 defects with no spin gave a median of 0.99 times that limit, with four fifths between 0.78 and 1.22 times, and all between 0.3 and 2.5. Another 70 weak scatterers, whose limit is under 5 µΩ·cm, gave 0.8 to 2.3 times, and 34 that were run with spin 0.2 to 1.9. In semimetals and other hosts with few carriers, 46 gave 0.1 to 3.3 times. That leaves out the cases that we call unresolved and ten whose guests lay in another place, and no larger amount was compared. The functionals share these errors, so their spread is no bound on them.", "lab check": "This method narrowly passed its lab check on crystals. r²SCAN (or PBEsol, for three with moments) was off by a factor of 1.32 on average, where our limit for passing is 1.35, against the measured residual resistivities of 21 crystals with 2 to 26% of vacancies or solutes. It gave 0.6 to 1.3 times the measured value, but 3.5 times for one nitride whose perfect crystal is unstable. It put in the right order all ten pairs that differ only in amount, and whose measured values differ by over 20%. None had interstitials or exchanged atoms, and none was of NiAl, TiN, Ru, Mo, Rh or Ir.", "results": {"r²SCAN": {"the residual resistivity, in µΩ·cm": 126, "the same from each cell alone, µΩ·cm": [124, 111, 143], "the same from η of 0.2 to 0.6 eV, µΩ·cm": 128, "the same for the perfect crystal, which should give zero, µΩ·cm": 0.3, "states at the Fermi level, per eV and atom": 0.54, "the perfect crystal's states there": 0.38}, "PBEsol": {"the residual resistivity, in µΩ·cm": 127, "the same from each cell alone, µΩ·cm": [125, 112, 144], "the same from η of 0.2 to 0.6 eV, µΩ·cm": 128, "the same for the perfect crystal, which should give zero, µΩ·cm": 0.3, "states at the Fermi level, per eV and atom": 0.58, "the perfect crystal's states there": 0.39}, "LDA": {"the residual resistivity, in µΩ·cm": 127, "the same from each cell alone, µΩ·cm": [125, 112, 144], "the same from η of 0.2 to 0.6 eV, µΩ·cm": 128, "the same for the perfect crystal, which should give zero, µΩ·cm": 0.3, "states at the Fermi level, per eV and atom": 0.57, "the perfect crystal's states there": 0.39}}, "the methods' range, as % of their mean": 1, "the resistivity over the number of defects for each 100 of all the sites, µΩ·cm": {"r²SCAN": 11, "PBEsol": 11, "LDA": 11}, "the relaxed cells, in PBEsol": {"density, g/cm³": 8.41, "the perfect crystal's density, g/cm³": 6.1, "swelling over the perfect crystal with as many sites, % by volume (unsure by 0.5 points or more)": 3.7, "the largest principal strain of any cell against the perfect crystal, at equal volumes, % (unsure by up to 2 points)": 1.8, "rms move of the atoms from their sites, Å": 0.14, "shortest and typical distance from an atom of the first element to the nearest of the second, Å": {"W–W": [2.5, 2.61], "W–Al": [2.77, 2.85], "W–Ni": [2.33, 2.49], "Al–Al": [2.72, 2.82], "Al–Ni": [2.3, 2.44], "Ni–Ni": [2.55, 2.75]}}, "the first cell": {"vectors, Å": [[0.007, -11.497, 5.774], [2.912, -5.772, -11.591], [14.498, 2.867, 2.891]], "atoms, Å": [["Al", 4.45, -10.11, -7.32], ["Al", 4.35, -15.81, -4.37], ["Al", 4.35, -12.93, -4.41], ["Al", 4.36, -10.09, -1.45], ["Al", 4.38, -10.14, 1.46], ["Al", 4.34, -10.14, 4.3], ["Al", 4.39, -7.19, -4.36], ["Al", 4.33, -7.32, -1.32], ["Al", 4.35, -7.26, 1.43], ["Al", 4.33, -7.21, 4.31], ["Al", 4.32, -4.23, -7.29], ["Al", 4.39, -4.33, 1.34], ["Al", 7.31, -10.1, -7.3], ["Al", 4.48, -12.97, 1.45], ["Al", 4.4, -1.46, 1.4], ["Al", 7.25, -15.82, -4.4], ["Al", 7.24, -12.94, -4.38], ["Al", 7.3, -12.92, -1.52], ["Al", 7.29, -9.98, -4.36], ["Al", 7.29, -10.03, -1.49], ["Al", 7.29, -10.13, 1.44], ["Al", 7.31, -7.2, -7.3], ["Al", 7.31, -7.25, -1.41], ["Al", 7.25, -7.24, 1.42], ["Al", 7.23, -7.19, 4.34], ["Al", 7.24, -4.34, -7.32], ["Al", 7.22, -4.43, -1.42], ["Al", 7.27, -4.4, 1.41], ["Al", 7.4, -1.38, -1.37], ["Al", 10.17, -7.21, -7.3], ["Al", 7.25, -10.02, 7.18], ["Al", 10.14, -12.95, -1.5], ["Al", 10.23, -10.06, -4.37], ["Al", 10.16, -10.08, 1.45], ["Al", 10.2, -10.01, 4.33], ["Al", 10.14, -7.16, -4.37], ["Al", 10.2, -7.2, -1.41], ["Al", 10.18, -7.21, 1.46], ["Al", 10.2, -7.23, 4.31], ["Al", 13.12, -12.97, -4.38], ["Al", 10.18, -4.33, -7.35], ["Al", 10.06, -4.34, -4.34], ["Al", 10.23, -4.36, -1.35], ["Al", 10.15, -4.36, 1.47], ["Al", 10.1, -4.4, 4.3], ["Al", 10.17, -1.47, -1.44], ["Al", 10.18, -1.42, 1.46], ["Al", 12.93, -7.18, -7.31], ["Al", 10.19, 1.48, 1.43], ["Al", 13.02, -13.0, -1.38], ["Al", 13.05, -10.1, -1.43], ["Al", 13.04, -10.09, 1.4], ["Al", 13.05, -10.1, 4.32], ["Al", 13.0, -7.18, -4.41], ["Al", 12.98, -7.09, -1.36], ["Al", 13.07, -7.17, 1.44], ["Al", 13.08, -7.22, 4.33], ["Al", 13.04, -7.2, 7.26], ["Al", 12.97, -4.24, -7.19], ["Al", 12.93, -4.34, -4.39], ["Al", 13.04, -4.29, -1.4], ["Al", 13.05, -4.26, 1.52], ["Al", 13.04, -4.29, 4.37], ["Al", 12.97, -1.45, -4.36], ["Al", 13.07, -1.49, -1.45], ["Al", 15.95, -4.35, -7.19], ["Al", 15.99, -12.99, -1.41], ["Al", 15.93, -10.05, 1.37], ["Al", 1.36, -12.9, 1.34], ["Al", 15.95, -7.09, -1.51], ["Al", 1.42, -10.07, -1.46], ["Al", 1.4, -10.1, 1.46], ["Al", 1.44, -10.09, 4.32], ["Al", 15.92, -4.41, -4.39], ["Al", 1.43, -7.23, -1.42], ["Al", 1.5, -7.26, 1.44], ["Al", 4.36, -12.98, -7.27], ["Al", 1.49, -4.3, -1.49], ["Al", 1.52, -4.37, 1.45], ["Al", 1.4, -1.43, -1.44], ["Al", 4.42, -7.15, -10.09], ["Ni", 0.13, -5.79, 2.81], ["Ni", 2.91, -5.79, -11.56], ["Ni", 2.94, -14.44, -5.84], ["Ni", 2.85, -14.29, -2.97], ["Ni", 3.08, -11.39, -5.82], ["Ni", 2.88, -11.46, -3.0], ["Ni", 2.9, -11.51, 0.0], ["Ni", 2.84, -11.53, 2.87], ["Ni", 3.0, -8.68, -8.71], ["Ni", 2.92, -8.7, -5.97], ["Ni", 2.89, -8.64, -2.87], ["Ni", 2.88, -8.75, 0.05], ["Ni", 2.9, -8.7, 2.87], ["Ni", 2.92, -5.79, -8.64], ["Ni", 3.15, -5.9, -5.97], ["Ni", 2.96, -5.97, -2.73], ["Ni", 2.92, -5.77, -0.03], ["Ni", 2.96, -5.8, 2.84], ["Ni", 2.97, -14.18, 0.0], ["Ni", 2.72, -2.68, -3.03], ["Ni", 2.81, -2.84, 0.07], ["Ni", 2.9, -0.03, 0.0], ["Ni", 5.81, -14.41, -5.84], ["Ni", 5.79, -14.34, -2.97], ["Ni", 5.83, -11.48, -5.81], ["Ni", 5.81, -11.46, -2.95], ["Ni", 5.87, -11.55, -0.05], ["Ni", 5.92, -11.57, 2.93], ["Ni", 5.92, -8.69, -8.75], ["Ni", 5.9, -8.63, -5.86], ["Ni", 5.83, -8.61, -2.86], ["Ni", 5.83, -8.71, 0.04], ["Ni", 5.81, -8.67, 2.87], ["Ni", 5.75, -8.61, 5.77], ["Ni", 5.84, -5.74, -8.73], ["Ni", 5.74, -5.7, -5.99], ["Ni", 5.73, -5.98, -2.68], ["Ni", 5.77, -5.81, -0.02], ["Ni", 5.8, -5.79, 2.82], ["Ni", 5.84, -2.82, -5.97], ["Ni", 6.07, -2.69, -2.71], ["Ni", 5.97, -2.87, 0.0], ["Ni", 5.88, -2.92, 2.84], ["Ni", 5.79, -0.03, -0.02], ["Ni", 8.72, -14.37, -2.98], ["Ni", 8.66, -11.51, -5.78], ["Ni", 8.73, -11.48, -2.96], ["Ni", 8.75, -11.4, -0.15], ["Ni", 8.77, -11.38, 2.99], ["Ni", 8.76, -8.58, -5.82], ["Ni", 8.77, -8.55, -2.94], ["Ni", 8.76, -8.65, 0.0], ["Ni", 8.7, -8.63, 2.89], ["Ni", 8.72, -8.59, 5.77], ["Ni", 8.74, -5.76, -8.77], ["Ni", 8.76, -5.74, -5.92], ["Ni", 8.79, -5.77, -2.77], ["Ni", 8.75, -5.81, 0.03], ["Ni", 8.67, -5.83, 2.87], ["Ni", 8.71, -3.05, -5.99], ["Ni", 8.75, -3.05, -2.68], ["Ni", 8.74, -2.95, 0.05], ["Ni", 8.63, -2.95, 2.84], ["Ni", 8.76, 0.08, 0.03], ["Ni", 11.61, -14.36, -2.97], ["Ni", 11.71, -11.53, -5.78], ["Ni", 11.66, -11.57, -2.92], ["Ni", 11.5, -11.54, 0.0], ["Ni", 11.55, -11.53, 2.86], ["Ni", 11.6, -8.67, -5.84], ["Ni", 11.64, -8.57, -2.9], ["Ni", 11.59, -8.65, 0.02], ["Ni", 11.65, -8.63, 2.86], ["Ni", 11.7, -8.68, 5.78], ["Ni", 11.61, -5.69, -8.76], ["Ni", 11.54, -5.74, -5.82], ["Ni", 11.57, -5.74, -2.89], ["Ni", 11.62, -5.73, 0.09], ["Ni", 11.65, -5.78, 2.89], ["Ni", 11.63, -5.82, 5.69], ["Ni", 11.46, -2.9, -5.79], ["Ni", 11.53, -2.92, -2.91], ["Ni", 11.61, -2.85, 0.09], ["Ni", 11.49, -2.93, 2.92], ["Ni", 11.58, -0.02, -0.09], ["Ni", 11.39, 0.13, 3.07], ["Ni", 14.52, -14.43, -2.87], ["Ni", 14.44, -11.71, -2.78], ["Ni", 14.58, -11.55, 0.0], ["Ni", 14.43, -11.49, 2.83], ["Ni", 14.29, -8.61, -6.04], ["Ni", 14.31, -8.41, -2.74], ["Ni", 14.48, -8.58, -0.05], ["Ni", 14.45, -8.62, 2.83], ["Ni", 14.44, -8.67, 5.81], ["Ni", 14.35, -5.76, -5.85], ["Ni", 14.41, -5.74, -2.94], ["Ni", 14.5, -5.67, 0.0], ["Ni", 14.49, -5.78, 2.92], ["Ni", 14.46, -5.75, 5.8], ["Ni", 14.51, -2.9, -5.73], ["Ni", 14.31, -3.0, -3.03], ["Ni", 14.45, -2.86, 0.1], ["Ni", 14.59, -2.93, 2.95], ["Ni", 14.56, -0.08, -0.13], ["Ni", 14.68, 0.06, 3.1], ["W", 4.35, -12.89, -1.51], ["W", 4.4, -9.99, -4.37], ["W", 4.46, -7.27, -7.32], ["W", 4.41, -4.31, -4.23], ["W", 4.33, -4.22, -1.58], ["W", 4.31, -1.58, -1.49], ["W", 7.25, -10.03, 4.34], ["W", 7.23, -6.98, -4.36], ["W", 10.16, -12.93, -4.39], ["W", 7.2, -4.36, -4.31], ["W", 7.24, -4.37, 4.34], ["W", 7.42, -13.06, 1.4], ["W", 7.31, -1.41, 1.43], ["W", 10.2, -10.05, -1.51], ["W", 9.95, -1.51, -4.34], ["W", 13.24, -10.04, -4.31], ["W", 15.84, -9.97, -4.31], ["W", 13.06, -1.31, 1.6], ["W", 13.02, -1.42, 4.29], ["W", 13.05, 1.26, 1.54], ["W", 15.88, -10.01, -1.67], ["W", 15.88, -7.35, -4.45], ["W", 15.99, -4.19, -1.54], ["W", 15.97, -1.51, -4.16], ["W", 1.57, -4.47, -4.44]]}, "run_times": ["relaxations with the learned potential PET-MAD, and not DFT, 4 runs (212 atoms): 32 to 47 s each on 4 vCPUs (AMD EPYC, Intel Xeon).", "PBEsol test for moments, in VASP, 4 runs (212 atoms): 1,815 to 3,277 s each on 32 vCPUs (AMD EPYC).", "PBEsol relaxation, in VASP, 8 runs (212 atoms): 535 to 8,878 s each on 32 vCPUs (AMD EPYC, Intel Xeon).", "r²SCAN single point with optical matrix elements, in VASP, 6 runs (212 atoms): 2,941 to 6,525 s each on 32 vCPUs (AMD EPYC, Intel Xeon).", "PBEsol single point with optical matrix elements, in VASP, 6 runs (212 atoms): 1,692 to 3,517 s each on 32 vCPUs (AMD EPYC, Intel Xeon).", "LDA single point with optical matrix elements, in VASP, 6 runs (212 atoms): 1,559 to 4,749 s each on 32 vCPUs (AMD EPYC, Intel Xeon)."]}